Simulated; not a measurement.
{"formula": "Zr4RuIr3", "space_group": "I4/mmm", "property": "plasma frequency and Fermi velocity", "method": {"name": "r²SCAN", "program": "The DFT code and BoltzTraP2 26.3.1", "known_error": "In our tests on 28 metals, its plasma frequencies missed the measured ones by 13% in the median and were mostly too high, most of all in the magnets Fe and FeSn, at 1.7 and 2.6 times the measured."}, "notes": ["BoltzTraP2 interpolated the bands from 338 irreducible k-points. The sums over the Fermi surface are at 300 K, without spin–orbit coupling. The plasma frequency is Drude's, unscreened. All electrons are taken to have one mean free path λ, which isn't calculated. Correlations that make electrons heavier are left out."], "structure": {"cell": {"a": 4.551, "c": 13.764}, "sites": [["Zr", "8g", 0, 0.5, 0.1244], ["Ru", "2a", 0, 0, 0], ["Ir", "2b", 0, 0, 0.5], ["Ir", "4e", 0, 0, 0.2353]], "relaxed_in": "r²SCAN", "starting_structure": "a calculated one from the Alexandria database"}, "values": {"plasma_frequency_eV": 4.21, "rms_fermi_velocity_1e5_m_per_s": 4.56, "resistivity_times_mean_free_path_1e-16_ohm_m2": 13.5, "lowest_plasma_frequency_eV": 4.15, "highest_plasma_frequency_eV": 4.32, "resistivity_times_mean_free_path_along_best_axis_1e-16_ohm_m2": 12.4, "resistivity_times_mean_free_path_along_worst_axis_1e-16_ohm_m2": 14.1}, "ground_state": {"method": "r²SCAN", "program": "dft", "energy_above_hull_meV_per_atom": 82, "magnetic_order": "none"}, "notes_on_the_results": {"notes": ["The plasma frequency is 4.15 eV in the ab plane and 4.32 along c, with a root mean square of 4.21. On their own k-mesh, these sums have 0.58 states per eV and atom at the Fermi level.", "The resistivity times λ is 14.1 × 10⁻¹⁶ Ω m² in the ab plane and 12.4 along c, with a harmonic mean of 13.5."]}, "run_times": {"this_property": ["r²SCAN single point with band energies, 2 runs (8 atoms, 288 k-points): 20 s (bands at 60 k-points) and 26 s (bands at 153 k-points) on 4 vCPUs (Intel Xeon).", "r²SCAN single point with band energies, 3 runs (8 atoms, 288 k-points): from 12 s to 22 s (both of those: bands at 320 k-points) on 16 vCPUs (Intel Xeon), summing to 47 s.", "BoltzTraP2, band interpolation and Boltzmann transport, 3 runs (8 atoms, 7 bands): from 4 s (60 irreducible k-points) to 6 s (338 irreducible k-points) on 4 vCPUs (AMD EPYC), summing to 16 s.", "Together these used 17 vCPU-minutes."]}}